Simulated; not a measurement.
{"formula": "YS", "space_group": "Fm-3m", "property": "the elastic constants, and the bulk, shear and Young's moduli", "method": {"name": "small strains, starting from the crystal as relaxed in PBEsol", "program": "our DFT code", "run_in": "PBEsol", "as_run": ["Our DFT code strained the relaxed crystal, in PBEsol."], "in_general": "The cell is strained slightly along each independent direction, its atoms are relaxed, and the elastic constants are read from the stresses, in the ground state's own method and magnetic order. The moduli are Hill's means for a dense polycrystal at 0 K. They say how a perfect crystal gives at first, and nothing of when it yields or breaks. Our DFT code, VASP or ABINIT gives the forces and stresses, and our own scripts fit the constants to them. Outside our DFT code they also relax the atoms, and they correct VASP's stress for its cutoff."}, "notes": ["Our DFT code strained the relaxed crystal, in PBEsol."], "caution": "Some of these results are doubtful; see the notes after them.", "structure": {"cell": {"a": 5.459}, "sites": [["Y", "4a", 0, 0, 0], ["S", "4b", 0.5, 0.5, 0.5]], "relaxed_in": "PBEsol", "starting_structure": "a measured one from the Crystallography Open Database"}, "values": {"bulk_modulus_in_GPa": 104, "shear_modulus_in_GPa": 48, "Young's_modulus_in_GPa": 124}, "notes_on_the_results": {"notes": ["Elastic constants in GPa (atoms relaxed under strains of about 2%): C₁₁ = 259, C₁₂ = 27.0, C₄₄ = 23.8.", "A polycrystal, by Hill's mean: bulk modulus 104 GPa, shear modulus 47.8 GPa, Young's modulus 124 GPa, Poisson's ratio 0.30. The crystal is so anisotropic that the mean is only a rough guide, since Reuss's and Voigt's bounds put the shear modulus between 34.9 and 60.7 GPa."]}, "run_times": {"this_calculation": ["Our DFT code, PBEsol relaxation in a fixed cell for the elastic constants, 2 runs (2 atoms, 21×21×21 k-mesh, 1 step): 6 s each on 16 vCPUs."]}}